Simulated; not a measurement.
{"formula": "CrTaO4", "space_group": "Cmmm", "property": "orbital make-up of the electronic states", "method": {"name": "r²SCAN+U (U = 1 eV on Cr), with Löwdin's projections of the states", "program": "our DFT code", "known_error": "In our tests on eleven compounds of Cr to Ni, VASP's U, which acts on other orbitals than our DFT code's, gave the d states 1 to 9 points more of the valence edge, in one made the lowest empty state another band's, and moved the d states' centre up by up to 0.4 eV and the anion's p down by up to 0.6 in the five where those were compared, while another choice of orbitals often changes a share by 10 to 60% of itself."}, "notes": ["Our DFT code projects the states on free atoms' orbitals, made orthogonal by Löwdin's method, and our own script averages over energy, so counts and shares are approximate.", "A shell's centre is the mean energy of the middle 80% of its filled states, over all its element's atoms, and its marks are the means around their 10% and 90% points. Its count includes its share of the bonds, so a formally empty shell has one too.", "What a shell has below the lowest energy that is counted, as in the 2s bands of N, O and F, is left out, so its count can be short.", "Energies are from the valence-band top, and states are counted down to −12 eV. A shell may have gaps between its marks, so its centre is a mean and needn't be a level. Weight in a distant band can pull a mark far out, and the centre too.", "The U lowers the filled states of the shell that it acts on and raises the empty ones, so these figures depend on its size.", "The shares of the highest filled and the lowest empty state are means over any states that are degenerate with them. Those within 0.3 eV can differ, since a flatter band nearby can outweigh that state.", "The rest of the states lies in shells that aren't named, such as most elements' outer s, or in no orbital, as between the atoms. Most metals' empty p shells aren't projected on, so their neighbours' counts and shares take in part of that weight.", "These states are calculated without spin–orbit coupling, which would split Ta 5d.", "The remaining notes are on the crystal's structure and ground state.", "In our tests on oxides, the gap in r²SCAN with a U missed measured ones by 0.5 eV on average, and was about as often too wide as too narrow.", "r²SCAN+U can choose the wrong magnetic order, or give one to a crystal that really has none."], "caution": "The crystal's structure or ground state is in some doubt; see the notes after the results.", "values": {"filled_shells": {"Cr 3d": {"electrons_per_atom": 4.0, "centre_eV": -2.52, "lower_mark_eV": -5.7, "upper_mark_eV": -0.6}, "Ta 5d": {"electrons_per_atom": 2.3, "centre_eV": -5.3, "lower_mark_eV": -6.7, "upper_mark_eV": -2.7}, "O 2p": {"electrons_per_atom": 4.9, "centre_eV": -3.91, "lower_mark_eV": -6.3, "upper_mark_eV": -1.7}}, "shares_within_0.3_eV_of_the_valence_band_top_percent": {"O 2p": 48, "Cr 3d": 47, "Ta 5d": 2, "the rest": 3}, "shares_within_0.3_eV_of_the_conduction_band_bottom_percent": {"Ta 5d": 59, "Cr 3d": 23, "O 2p": 10, "the rest": 8}, "shares_of_the_highest_filled_state_percent": {"O 2p": 50, "Cr 3d": 46, "the rest": 3}, "shares_of_the_lowest_empty_state_percent": {"Ta 5d": 59, "Cr 3d": 27, "O 2p": 5, "the rest": 9}}, "structure": {"cell": {"a": 6.471, "b": 6.583, "c": 3.06}, "sites": [["Cr", "2a", 0, 0, 0], ["Ta", "2c", 0.5, 0, 0.5], ["O", "4h", 0.1968, 0, 0.5], ["O", "4i", 0, 0.3051, 0]], "relaxed_in": "r²SCAN+U (U = 1 eV on Cr)", "starting_structure": "a calculated one from the Alexandria database"}, "ground_state": {"method": "r²SCAN+U", "program": "our DFT code", "energy_above_hull_meV_per_atom": 24, "magnetic_order": "antiferromagnetic"}, "notes_on_the_results": {"notes": ["The remaining notes are on the crystal's structure and ground state.", "The crystal lies 24 meV per atom above another structure of this formula, one from the Materials Project in space group I4_1md."]}, "run_times": {"this_property": ["Our DFT code, r²SCAN+U single point with density of states (12 atoms, 144 k-points, 1,296-point k-mesh for the density of states, spin-polarised): 28 s on 16 vCPUs (AMD EPYC)."]}}